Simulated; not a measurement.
{"molecule": "ZnEt(nPr)", "what": "How ethyl(propyl)zinc ionises, takes up an electron and breaks into ions, in the gas", "formula": "C5H12Zn", "ligands": {"Et": "ethyl", "nPr": "propyl"}, "about": "Each species is calculated as one molecule in vacuum, in its lowest form found. Molecules are chosen to fill series, and some have never been made.", "series": ["The ions of ZnEtX, in the gas", "Ions by the loss of Et from ZnEtX, in the gas", "Ions by the loss of X from ZnEtX, in the gas"], "method": {"program": "PySCF 2.15.1, with density fitting. Our own code converges most of its orbitals, by direct minimisation, moves the atoms, and does some of its sums in a faster order.", "structures": "Relaxed in ωB97X-D3(BJ) and def2-TZVP (def2-SVP on C and H past 12 atoms), with core potentials beyond Kr, and with diffuse s and p functions for an anion. Differences of its forces gave the harmonic vibrations. Hirshfeld's charges and spins rest on spherical, spin-restricted Hartree–Fock atoms in their ground configurations, with fractional fillings.", "search": "A neutral's shapes, conformers and spins were searched with the learned potential OrbMol-v2, and then with DFT. Each ion was relaxed in its likely spins, first in def2-SVP, from the neutral's structure, from forms that the potential proposed and, with up to 8 atoms, from stretched and bent ones. It's the lowest form that any start reached, even if its bonds changed. Other isomers weren't searched for, and may lie lower.", "energies": "Differences of single points on those structures, with all electrons and scalar relativity (X2C), in x2c-TZVPPall with diffuse s, p and d functions (on H, x2c-TZVPall with a diffuse s). Each electronic state is the lowest found in ωB97X-D3(BJ), and the other methods start from it. Open shells are unrestricted, and so is a singlet where that was found to lower it. The main method is ωB97M-V, whose VV10 term is added after convergence, and B2GP-PLYP is a double hybrid. Each species has the spin that is lowest in ωB97M-V, unless all three other functionals put another lower. PBE0, and r²SCAN more so, tend to spread a hole or an extra electron too widely, which makes such ions too stable. An anion counts only if it holds its electron, in ωB97M-V and at its own structure, since the energy of one that doesn't depends on the basis.", "CCSD(T)": "On BHandHLYP's determinant of the same state, in x2c-QZVPPall with diffuse s to f functions (on H, x2c-TZVPPall with diffuse s and p). The empty orbitals are cut to the natural ones with fillings over about 10⁻⁴, and MP2 adds the rest. The valence is correlated, with the outer core of groups 1 to 12 and the filled d shell of groups 13 and 14. It isn't extrapolated to a complete basis.", "shared_terms": "Every method's value includes the same spin–orbit shift, from two-component X2C with Boettger's screening, in a split-valence basis, with 30% exact and 70% non-collinear Slater exchange, whose spin part is scaled where a transition metal's spin would otherwise change. In tests that scaling itself lowered a state by up to 0.14 eV (2% of an ionisation energy), and which states had it isn't recorded. The shift can also miss much of a degenerate level's lowering, which matters most in small radicals of heavy metals. Adiabatic values and thresholds are for 0 K, with the same unscaled zero-point energies. Vertical ones have none. An affinity is positive where the anion lies below the neutral.", "neutrals_whose_search_was_refined_in_PBE0-D3(BJ)_in_dft": ["Zn(nPr)", "C2H5", "ZnEt", "nPr"]}, "checks_against_measurements": ["On 58 measured vertical ionisation energies of main-group molecules (all closed-shell, and mostly halides, hydrides and organics), ωB97M-V is off by a mean of 0.14 eV (1.3%), which passes the limit of 3% that was set beforehand, as do its trends. Its mean signed error is -0.7%, and its largest is 0.64 eV. Its differences between related molecules are 8% off, and 123 of the 123 that are clearly not zero have the right sign. The other methods' mean errors are PBE0-D3(BJ) 2.6% on 58, r²SCAN-D4 3.9% on 58, B2GP-PLYP-D3(BJ) 1.5% on 58, CCSD(T) 0.8% on 57.", "On 34 measured adiabatic ionisation energies of main-group molecules (mostly small hydrides, halides and alkyls, and none of Ga, In, Sn or Zn), ωB97M-V is off by a mean of 0.16 eV (1.6%), which passes the limit of 3% that was set beforehand, as do its trends. It had no case like this one, so this counts as unchecked.", "On 16 measured thresholds of dissociative ionisation (of halomethanes, three hydrides and three carbonyls), ωB97M-V is off by a mean of 0.25 eV (2.1%), which passes the limit of 3% that was set beforehand, as do its trends. It had no case like this one, so this counts as unchecked.", "Vertical affinities and the other thresholds have no check of their own."], "check_of_the_search": "120 of these molecules, of up to 25 atoms, were drawn at random and calculated again from other starts, with twice the search. Of 63 main-group ones, 59 kept their ionisation energies and adiabatic affinity within 0.05 eV (about 0.5% of an ionisation energy), and in 1 a value changed by over 0.2 eV or only one search found the ion. Of 57 with a transition metal, 54 kept their ionisation energies and adiabatic affinity within 0.05 eV (about 0.5% of an ionisation energy), and in none a value changed by over 0.2 eV or only one search found the ion.", "check_in_a_second_code": "Psi4 1.11 repeated ωB97M-V's single points for 56 small molecules drawn at random, from its own first guess and with no search for the electronic state. Of 99 adiabatic ionisation energies and affinities, 88 agree within 0.02 eV (about 0.2% of an ionisation energy, or 1% of an affinity), and 9 differ by over 0.1 eV. In 8 of those Psi4's total energies are the higher, as they would be if it stopped in a higher state. The median difference is 0.3 meV. ", "ionisation": {"vertical_ionisation_energy": {"eV": {"ωB97M-V": 8.64, "PBE0-D3(BJ)": 8.34, "r²SCAN-D4": 8.22, "B2GP-PLYP-D3(BJ)": 8.53, "CCSD(T)": 8.65}, "agreement": "They agree on its sign, and span 0.43 eV (5% of ωB97M-V's).", "of_which_eV": {"spin–orbit": 0.0}}, "adiabatic_ionisation_energy": {"eV": {"ωB97M-V": 8.13, "PBE0-D3(BJ)": 7.85, "r²SCAN-D4": 7.75, "B2GP-PLYP-D3(BJ)": 8.02, "CCSD(T)": 8.15}, "agreement": "They agree on its sign, and span 0.40 eV (5% of ωB97M-V's).", "of_which_eV": {"zero-point": -0.07, "spin–orbit": 0.0}}, "the_ion's_relaxation_from_the_neutral's_structure_in_ωB97M-V_eV": -0.44, "the_orbital_that_is_emptied_in_ωB97M-V": {"percent_on": {"C 2p": 80, "H 1s": 11, "C 2s": 5, "beyond the free atoms' filled and partly filled shells": 4}, "rms_radius_Å": 2.3, "without_that_electron_it_is_a": "doublet"}}, "attachment": {"notes": ["At the neutral's structure, ZnEt(nPr)⁻ isn't bound in these calculations, so no vertical affinity is given.", "The lowest form found of ZnEt(nPr)⁻ doesn't hold its electron in ωB97M-V."]}, "breaking": {"a_threshold_is": "The least energy that an electron has to bring, for two parts at rest in their lowest forms. An ion can appear later than that, since no barrier or rate of breaking is calculated, and attachment happens only at the molecule's resonances, which aren't calculated either. A negative threshold means that the step gives out energy. To break a bond into neutrals or an ion pair, an electron usually has to excite the molecule first, which can take several eV more than the energy given. Only the breaks that are listed were calculated, and another, such as one within a ligand or the loss of H2 or HX, may need less.", "breaks": [{"parts": [{"species": "Zn(nPr)", "name": "propylzinc", "spins": {"Zn(nPr)": "doublet", "Zn(nPr)⁺": "singlet", "Zn(nPr)⁻": "singlet"}, "in_ωB97M-V_eV": {"adiabatic ionisation energy": 6.85, "adiabatic electron affinity": 0.82}}, {"species": "C2H5", "name": "ethyl radical", "spins": {"C2H5": "doublet", "C2H5⁺": "singlet", "C2H5⁻": "singlet"}, "in_ωB97M-V_eV": {"adiabatic ionisation energy": 7.99, "adiabatic electron affinity": -0.24}}], "thresholds": [{"bond dissociation energy at 0 K": "ZnEt(nPr) → Zn(nPr) + C2H5", "eV": {"ωB97M-V": 2.82, "PBE0-D3(BJ)": 2.67, "r²SCAN-D4": 2.56, "B2GP-PLYP-D3(BJ)": 2.74, "CCSD(T)": 2.92}, "agreement": "They agree on its sign, and span 0.36 eV (13% of ωB97M-V's).", "of_which_eV": {"zero-point": -0.16, "spin–orbit": 0.0}}, {"dissociative ionisation": "e⁻ + ZnEt(nPr) → Zn(nPr)⁺ + C2H5 + 2 e⁻", "eV": {"ωB97M-V": 9.67, "PBE0-D3(BJ)": 9.52, "r²SCAN-D4": 9.51, "B2GP-PLYP-D3(BJ)": 9.54, "CCSD(T)": 9.75}, "agreement": "They agree on its sign, and span 0.24 eV (2% of ωB97M-V's).", "of_which_eV": {"zero-point": -0.14, "spin–orbit": 0.0}, "dissociation_energy_of_ZnEt(nPr)⁺_into_these_in_ωB97M-V_eV": 1.54}, {"dissociative ionisation": "e⁻ + ZnEt(nPr) → Zn(nPr) + C2H5⁺ + 2 e⁻", "eV": {"ωB97M-V": 10.81, "PBE0-D3(BJ)": 10.83, "r²SCAN-D4": 10.85, "B2GP-PLYP-D3(BJ)": 10.82, "CCSD(T)": 11.01}, "agreement": "They agree on its sign, and span 0.20 eV (2% of ωB97M-V's).", "of_which_eV": {"zero-point": -0.13, "spin–orbit": 0.0}, "dissociation_energy_of_ZnEt(nPr)⁺_into_these_in_ωB97M-V_eV": 2.68}, {"dissociative attachment": "e⁻ + ZnEt(nPr) → Zn(nPr)⁻ + C2H5", "eV": {"ωB97M-V": 1.99, "PBE0-D3(BJ)": 1.91, "r²SCAN-D4": 1.82, "B2GP-PLYP-D3(BJ)": 1.96, "CCSD(T)": 2.05}, "agreement": "They agree on its sign, and span 0.23 eV (12% of ωB97M-V's).", "of_which_eV": {"zero-point": -0.22, "spin–orbit": 0.0}}, {"dissociative attachment": "e⁻ + ZnEt(nPr) → Zn(nPr) + C2H5⁻", "eV": {"ωB97M-V": 3.06, "PBE0-D3(BJ)": 3.06, "r²SCAN-D4": 3.0, "B2GP-PLYP-D3(BJ)": 3.08, "CCSD(T)": 3.14}, "agreement": "They agree on its sign, and span 0.14 eV (5% of ωB97M-V's).", "of_which_eV": {"zero-point": -0.2, "spin–orbit": 0.0}}, {"ion pair": "e⁻ + ZnEt(nPr) → Zn(nPr)⁺ + C2H5⁻ + e⁻", "eV": {"ωB97M-V": 9.91, "PBE0-D3(BJ)": 9.9, "r²SCAN-D4": 9.95, "B2GP-PLYP-D3(BJ)": 9.88, "CCSD(T)": 9.97}, "agreement": "They agree on its sign, and span 0.09 eV (1% of ωB97M-V's).", "of_which_eV": {"zero-point": -0.18, "spin–orbit": 0.0}}]}, {"parts": [{"species": "ZnEt", "name": "ethylzinc", "spins": {"ZnEt": "doublet", "ZnEt⁺": "singlet", "ZnEt⁻": "singlet"}, "in_ωB97M-V_eV": {"adiabatic ionisation energy": 6.98, "adiabatic electron affinity": 0.78}}, {"species": "nPr", "name": "propyl radical", "spins": {"nPr": "doublet", "nPr⁺": "singlet", "nPr⁻": "singlet"}, "in_ωB97M-V_eV": {"adiabatic ionisation energy, to nPr⁺ (rearranged)": 7.09, "adiabatic electron affinity": -0.07}, "notes": ["nPr⁺ has 1 stretched or broken C–H bond (1.97 Å) and 1 new C–H contact at a bonding distance (1.12 Å).", "In the search's def2-SVP, the lowest form with the neutral's bonds is a singlet 0.4 eV higher, which may not be a minimum."]}], "thresholds": [{"bond dissociation energy at 0 K": "ZnEt(nPr) → ZnEt + nPr", "eV": {"ωB97M-V": 2.86, "PBE0-D3(BJ)": 2.71, "r²SCAN-D4": 2.61, "B2GP-PLYP-D3(BJ)": 2.79, "CCSD(T)": 2.99}, "agreement": "They agree on its sign, and span 0.38 eV (13% of ωB97M-V's).", "of_which_eV": {"zero-point": -0.15, "spin–orbit": 0.0}}, {"dissociative ionisation": "e⁻ + ZnEt(nPr) → ZnEt⁺ + nPr + 2 e⁻", "eV": {"ωB97M-V": 9.83, "PBE0-D3(BJ)": 9.69, "r²SCAN-D4": 9.7, "B2GP-PLYP-D3(BJ)": 9.72, "CCSD(T)": 9.95}, "agreement": "They agree on its sign, and span 0.26 eV (3% of ωB97M-V's).", "of_which_eV": {"zero-point": -0.12, "spin–orbit": 0.0}, "dissociation_energy_of_ZnEt(nPr)⁺_into_these_in_ωB97M-V_eV": 1.71}, {"dissociative ionisation": "e⁻ + ZnEt(nPr) → ZnEt + nPr⁺ (rearranged) + 2 e⁻", "eV": {"ωB97M-V": 9.95, "PBE0-D3(BJ)": 9.91, "r²SCAN-D4": 9.86, "B2GP-PLYP-D3(BJ)": 9.97, "CCSD(T)": 10.27}, "agreement": "They agree on its sign, and span 0.41 eV (4% of ωB97M-V's).", "of_which_eV": {"zero-point": -0.15, "spin–orbit": 0.0}, "dissociation_energy_of_ZnEt(nPr)⁺_into_these_in_ωB97M-V_eV": 1.82}, {"dissociative attachment": "e⁻ + ZnEt(nPr) → ZnEt⁻ + nPr", "eV": {"ωB97M-V": 2.08, "PBE0-D3(BJ)": 2.0, "r²SCAN-D4": 1.93, "B2GP-PLYP-D3(BJ)": 2.06, "CCSD(T)": 2.17}, "agreement": "They agree on its sign, and span 0.24 eV (12% of ωB97M-V's).", "of_which_eV": {"zero-point": -0.21, "spin–orbit": 0.0}}, {"dissociative attachment": "e⁻ + ZnEt(nPr) → ZnEt + nPr⁻", "eV": {"ωB97M-V": 2.93, "PBE0-D3(BJ)": 2.89, "r²SCAN-D4": 2.82, "B2GP-PLYP-D3(BJ)": 2.92, "CCSD(T)": 3.01}, "agreement": "They agree on its sign, and span 0.19 eV (6% of ωB97M-V's).", "of_which_eV": {"zero-point": -0.2, "spin–orbit": 0.0}}, {"ion pair": "e⁻ + ZnEt(nPr) → ZnEt⁻ + nPr⁺ (rearranged) + e⁻", "eV": {"ωB97M-V": 9.17, "PBE0-D3(BJ)": 9.21, "r²SCAN-D4": 9.18, "B2GP-PLYP-D3(BJ)": 9.25, "CCSD(T)": 9.45}, "agreement": "They agree on its sign, and span 0.28 eV (3% of ωB97M-V's).", "of_which_eV": {"zero-point": -0.2, "spin–orbit": 0.0}}]}], "notes": ["In ωB97M-V the lowest dissociative ionisation here is e⁻ + ZnEt(nPr) → Zn(nPr)⁺ + C2H5 + 2 e⁻, at 9.67 eV. It's the lowest in the other methods too.", "In ωB97M-V the lowest dissociative attachment here is e⁻ + ZnEt(nPr) → Zn(nPr)⁻ + C2H5, at 1.99 eV. It's the lowest in the other methods too."]}, "structures": [{"species": "ZnEt(nPr)", "spin": "singlet", "starts_relaxed": {"by the learned potential": 36, "by DFT": 3}, "in_ωB97X-D3(BJ)": {"parts": [{"part": "Zn", "count": 1, "Hirshfeld_charge_e": 0.47}, {"part": "Et", "count": 1, "distances_Å": {"Zn–C": 1.955}, "Hirshfeld_charge_e": -0.24}, {"part": "nPr", "count": 1, "distances_Å": {"Zn–C": 1.957}, "Hirshfeld_charge_e": -0.23}], "angles_degrees": {"C–Zn–C": [178]}, "zero_point_energy_eV": 4.304, "atoms_Å": "Zn 0.000 0.000 0.000; C -1.341 1.883 -1.815; C -1.613 0.833 -0.724; H -0.718 2.713 -1.440; H -0.807 1.451 -2.678; H -2.271 2.332 -2.206; H -2.273 0.041 -1.124; H -2.181 1.293 0.105; C 3.071 0.424 -1.041; C 2.894 0.057 0.433; C 1.645 -0.802 0.692; H 3.994 1.001 -1.217; H 2.227 1.038 -1.407; H 3.115 -0.480 -1.671; H 3.803 -0.469 0.780; H 2.843 0.985 1.031; H 1.537 -1.006 1.772; H 1.774 -1.793 0.216"}}, {"species": "ZnEt(nPr)⁺", "spin": "doublet", "⟨S²⟩_in_ωB97M-V": 0.78, "starts_relaxed": {"by the learned potential": 26, "by DFT": 3}, "in_ωB97X-D3(BJ)": {"parts": [{"part": "Zn", "count": 1, "Hirshfeld_charge_e": 0.57, "Hirshfeld_spin": 0.04}, {"part": "Et", "count": 1, "distances_Å": {"Zn–C": 2.06}, "Hirshfeld_charge_e": 0.19, "Hirshfeld_spin": 0.48}, {"part": "nPr", "count": 1, "distances_Å": {"Zn–C": 2.06}, "Hirshfeld_charge_e": 0.23, "Hirshfeld_spin": 0.48}], "angles_degrees": {"C–Zn–C": [178]}, "zero_point_energy_eV": 4.236, "atoms_Å": "Zn 0.000 0.000 0.000; C 0.070 -1.150 -2.712; C -0.518 -1.457 -1.361; H -0.239 -1.961 -3.401; H 1.170 -1.141 -2.711; H -0.306 -0.210 -3.142; H -1.615 -1.398 -1.286; H -0.118 -2.346 -0.848; C 1.136 2.834 -0.771; C 1.593 2.321 0.594; C 0.575 1.477 1.316; H 1.873 3.525 -1.205; H 1.018 2.002 -1.494; H 0.173 3.366 -0.703; H 2.556 1.791 0.517; H 1.784 3.185 1.264; H -0.406 1.949 1.489; H 0.924 0.909 2.191"}}], "run_times": ["search over shapes, conformers and spins, with the learned potential OrbMol-v2 (18 atoms): 38 s on 4 vCPUs (AMD EPYC).", "ωB97X-D3(BJ) relaxations of a neutral species, with its vibrations, and its single points in four functionals and with spin–orbit coupling, and its ions at that structure, its Hartree–Fock orbitals and its dipole in small fields, in PySCF (18 atoms): 566 s on 8 vCPUs (AMD EPYC).", "CCSD(T) in a quadruple-zeta basis, in PySCF, 3 runs (18 atoms): 1,102 to 3,136 s each on 32 vCPUs (AMD EPYC, Intel Xeon).", "search over the ions' shapes, conformers and spins, with the learned potential OrbMol-v2, 5 runs (7 to 18 atoms): 18 to 96 s each on 4 vCPUs (AMD EPYC).", "ωB97X-D3(BJ) relaxations of a cation, with its vibrations, and its single points in four functionals and with spin–orbit coupling, in PySCF (18 atoms): 568 s on 8 vCPUs (AMD EPYC).", "ωB97X-D3(BJ) relaxations of an anion, in PySCF (18 atoms): 725 s on 8 vCPUs (Intel Xeon).", "ωB97X-D3(BJ) relaxations of a neutral species, with its vibrations, and its single points in four functionals and with spin–orbit coupling, and its ions at that structure, its Hartree–Fock orbitals and its dipole in small fields, in PySCF, 4 runs (7 to 11 atoms): 108 to 707 s each on 4 vCPUs (AMD EPYC, Intel Xeon).", "CCSD(T) in a quadruple-zeta basis, in PySCF, 12 runs (8 to 11 atoms): 55 to 863 s each on 16 vCPUs (AMD EPYC, Intel Xeon).", "ωB97X-D3(BJ) relaxations of a cation, with its vibrations, and its single points in four functionals and with spin–orbit coupling, in PySCF, 4 runs (7 to 11 atoms): 83 to 505 s each on 4 vCPUs (AMD EPYC).", "ωB97X-D3(BJ) relaxations of an anion, with its vibrations, and its single points in four functionals and with spin–orbit coupling, in PySCF, 4 runs (7 to 11 atoms): 101 to 678 s each on 4 vCPUs (AMD EPYC, Intel Xeon).", "CCSD(T) in a quadruple-zeta basis, in PySCF, 6 runs (7 to 10 atoms): 15 to 177 s each on 4 vCPUs (AMD EPYC, Intel Xeon)."]}